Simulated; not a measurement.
{"property": "core-level binding energies and their shifts (XPS)", "surface": "bare Cu(111)", "species": "ZnCl2 (zinc dichloride), after a reaction on the surface. It is split into ClZn (bonded to the surface's Cu) and Cl (bonded to the surface's Cu). Within the adsorbate 1 Zn–Cl bond opened.", "structure_from": "r²SCAN+rVV10 in our DFT code relaxed it, after a search with a learned potential. That search was for the whole adsorbate and met this product on the way, so other products may lie lower, and the barrier to it wasn't calculated. In that functional it lies at -1.96 eV from the clean slab and the free adsorbate.", "series": ["Core levels of the products of the adsorption of compounds of Zn on bare Cu(111), changing the ligands", "Core levels of the products of the adsorption of ZnCl2 on the metals, nitrides and oxides that meet in selective deposition, changing the surface"], "slab": "The slab was cut from the bulk crystal, with 4 atomic layers. The lowest 2 are held at the bulk's places. Here its cell has 64 Cu, Zn and 2 Cl in all, on 0.88 nm², which makes 1.14 of the added species per nm².", "definition": "A binding energy is the energy that takes one electron out of that atom's core shell, with the other electrons relaxed and the nuclei held, as in the main line of an X-ray photoelectron spectrum (XPS). It counts from the Fermi level. For a shift from a gas, the clean face's work function is added. A shift is this line less the other, so that a positive one is a higher binding energy. Its initial-state part is the change in the depth of the shell's Kohn–Sham level without a hole, and its final-state part is the rest, which is negative where the hole is better screened. Satellites, multiplets and vibrations are left out.", "method": "Plane-wave PAW DFT in VASP 6.6.1, in r²SCAN, RPBE and PBEsol, all on that one structure, with a cutoff of 450 eV, real-space projectors, Gaussian smearing of 0.15 eV, a shifted 4×4 mesh, and the Coulomb kernel cut off across the vacuum. The PAW files are Cu, Zn and Cl_GW. Each energy is the difference of two self-consistent total energies, with and without the hole (ΔSCF). The hole is spherical and has no spin, and the rest of the core is frozen. The runs have no spin. The electron goes to the Fermi level. Our own classical correction, for a charge and its mirror image with the calculated dipole, takes out the repulsion of the hole's periodic images. Charges are Bader's, from critic2, and count the hole's own. They're only a rough guide to a shift, since a hole makes its atom's basin swell, and the border between two atoms of one element moves easily. So a species' gain of Bader electrons overstates what the hole draws from the slab, most of all where its atom is bonded to the surface. A bond here is a distance within about 0.4 Å of the sum of two covalent radii.", "scale": "The calculation gives only differences, so each functional is made to match one measured line of each element, which no shift depends on: Zn 2p3/2 at 1021.8 eV from the Fermi level in zinc (as given by the X-Ray Data Booklet); Cl 2p3/2 at 207.39 eV in HCl gas (as given by Beach, 1985); Cu 2p3/2 at 932.7 eV from the Fermi level in copper (as given by the X-Ray Data Booklet).", "known_errors": "Our lab check was on faces of metals, clean and with atoms or small molecules. r²SCAN missed 19 measured shifts of the substrate's own top atoms by 0.07 eV on average, or 20% of their mean size (RPBE by 0.06 eV and PBEsol by 0.06 eV), and by 0.1 at most, and had the right sign in 15 of the 15 of 0.2 eV or more. It missed 34 binding energies by 0.20 eV on average, or 0.05% (RPBE by 0.26 eV and PBEsol by 0.27 eV), and by 0.7 at most. In a change of those from one species or surface to another it missed by 0.29 eV, or 23% of the changes' mean size. That met our own marks. It had no case like this one, with such a species on this sort of substrate, so these values' errors may be larger. The scale of Zn is set in a metallic crystal, and carries over to other materials less well. On such scales r²SCAN's binding energies of gases were off from measurements by -0.1 to +0.1 eV for Sn, -1.2 to -0.3 eV for Ti, -1.1 to -0.3 eV for Cr, +0.3 to +0.4 eV for Fe and +0.2 to +0.9 eV for Co (at most 0.3%), and no other element was tested. A distance between such a line and another element's has that error too, and shifts between like compounds should be surer. On the molecules by which we chose the PAW files, r²SCAN's shifts differed on average from those of all-electron PySCF, whose whole core relaxes, by 0.14 eV for Zn (6%; 3 molecules; 0.29 eV in the final-state part alone), 0.09 eV for Cl (3%; 7 molecules; 0.03 eV in the final-state part alone) and 0.09 eV for Cu (16%; 3 molecules; 0.10 eV in the final-state part alone). In tests on Al, Cu or Ru, a line moved by 0.02 eV on average and 0.07 at most with the holes twice as far apart, at the same coverage (6 holes, in PBEsol); by 0.01 eV on average and 0.02 at most with a finer k-mesh (6 holes, in PBEsol); by 0.04 eV on average and 0.14 at most with a cutoff of 600 eV and exact projectors (6 holes, in r²SCAN). At the top of a tall species the holes' distance moved one by 0.11 eV. No thicker slab of a metal was tested. No shift of a surface species from a free molecule was checked against measurements, and such a one also has the error of the face's vacuum level. The lines are for this coverage, and include the field of the species in the other cells. In three PBEsol tests outside metals, a quarter of the coverage moved a line by 0.14 to 0.37 eV, or 14 to 27% of the species' change to the vacuum level. A line also depends on its structure: bonds 0.02 Å shorter moved one molecule's Hf 4f by 0.22 eV.", "substrate": {"about": "Its own lines are of a hole in a supercell of 64 atoms of the bulk crystal, at the slab's calculated lattice. The scales' crystals have lattices of their own, so even a pure metal's line can differ a little from the one that sets its scale.", "binding_energy_eV": {"Cu 2p3/2": {"r²SCAN": 932.8, "RPBE": 932.81, "PBEsol": 932.81}}, "clean_face's_work_function_eV": {"r²SCAN": 4.85, "RPBE": 4.61, "PBEsol": 4.92}, "work_function_with_the_species_in_r²SCAN_eV": 5.9}, "lines": [{"line": "Zn 2p3/2", "atom": "Zn1", "which_is": "Zn in ClZn, bonded to Cl, and to 3 Cu of the surface", "atoms_like_it_with_itself": 1, "bond_lengths_ang": {"Cl": [2.1], "surface Cu": [2.44, 2.45, 2.47]}, "height_over_the_clean_face's_outermost_heavy_atom_ang": 2.0, "binding_energy_eV": {"r²SCAN": 1021.4, "RPBE": 1021.42, "PBEsol": 1021.38}, "shifts": [{"from": "free ZnCl2's Zn bonded to 2 Cl", "eV": {"r²SCAN": -4.49, "RPBE": -4.5, "PBEsol": -4.34}, "initial-state_part_in_r²SCAN_eV": -1.13, "final-state_part_in_r²SCAN_eV": -3.36}], "in_r²SCAN": {"bader_charge_without_and_with_the_hole_e": [0.59, 0.84], "species'_gain_of_bader_electrons_with_the_hole": 0.77, "correction_for_the_hole's_images_already_included_eV": -0.02}}, {"line": "Cl 2p3/2", "atom": "Cl2", "which_is": "Cl, bonded to 3 Cu of the surface", "atoms_like_it_with_itself": 1, "bond_lengths_ang": {"surface Cu": [2.34, 2.34, 2.36]}, "height_over_the_clean_face's_outermost_heavy_atom_ang": 1.8, "binding_energy_eV": {"r²SCAN": 198.28, "RPBE": 198.36, "PBEsol": 198.37}, "shifts": [{"from": "free ZnCl2's Cl bonded to Zn", "eV": {"r²SCAN": -2.94, "RPBE": -3.04, "PBEsol": -2.86}, "initial-state_part_in_r²SCAN_eV": 0.36, "final-state_part_in_r²SCAN_eV": -3.3}], "in_r²SCAN": {"bader_charge_without_and_with_the_hole_e": [-0.52, -0.02], "species'_gain_of_bader_electrons_with_the_hole": 0.54, "correction_for_the_hole's_images_already_included_eV": -0.01}}, {"line": "Cl 2p3/2", "atom": "Cl3", "which_is": "Cl in ClZn, bonded to Zn", "atoms_like_it_with_itself": 1, "bond_lengths_ang": {"Zn": [2.1]}, "height_over_the_clean_face's_outermost_heavy_atom_ang": 4.1, "doubt": "The hole draws much of an electron from the slab, although it lies over 4 Å above the surface. That state may be weak in a spectrum, whose main line would then lie higher.", "binding_energy_eV": {"r²SCAN": 197.68, "RPBE": 197.8, "PBEsol": 197.75}, "shifts": [{"from": "free ZnCl2's Cl bonded to Zn", "eV": {"r²SCAN": -3.54, "RPBE": -3.6, "PBEsol": -3.48}, "initial-state_part_in_r²SCAN_eV": -1.35, "final-state_part_in_r²SCAN_eV": -2.19}], "in_r²SCAN": {"bader_charge_without_and_with_the_hole_e": [-0.57, 0.05], "species'_gain_of_bader_electrons_with_the_hole": 0.66, "correction_for_the_hole's_images_already_included_eV": -0.24}}, {"line": "Cu 2p3/2", "atom": "Cu4", "which_is": "surface Cu bonded to 9 Cu, and to Zn of the species", "atoms_like_it_with_itself": 3, "bond_lengths_ang": {"Cu": "2.48 to 2.54", "species Zn": [2.44]}, "height_over_the_clean_face's_outermost_heavy_atom_ang": 0.0, "binding_energy_eV": {"r²SCAN": 932.75, "RPBE": 932.77, "PBEsol": 932.76}, "shifts": [{"from": "the substrate's own line", "eV": {"r²SCAN": -0.05, "RPBE": -0.04, "PBEsol": -0.05}, "initial-state_part_in_r²SCAN_eV": -0.07, "final-state_part_in_r²SCAN_eV": 0.02}], "in_r²SCAN": {"bader_charge_without_and_with_the_hole_e": [-0.07, 0.43], "correction_for_the_hole's_images_already_included_eV": 0.0}}, {"line": "Cu 2p3/2", "atom": "Cu5", "which_is": "surface Cu bonded to 9 Cu, and to Cl of the species", "atoms_like_it_with_itself": 3, "bond_lengths_ang": {"Cu": "2.48 to 2.62", "species Cl": [2.34]}, "height_over_the_clean_face's_outermost_heavy_atom_ang": 0.0, "binding_energy_eV": {"r²SCAN": 932.56, "RPBE": 932.56, "PBEsol": 932.57}, "shifts": [{"from": "the substrate's own line", "eV": {"r²SCAN": -0.24, "RPBE": -0.25, "PBEsol": -0.24}, "initial-state_part_in_r²SCAN_eV": -0.34, "final-state_part_in_r²SCAN_eV": 0.1}], "in_r²SCAN": {"bader_charge_without_and_with_the_hole_e": [0.14, 0.64], "correction_for_the_hole's_images_already_included_eV": 0.0}}], "agreement_of_the_functionals": {"shifts_whose_sign_they_agree_on": 4, "shifts_whose_sign_they_disagree_on": 0, "other_shifts_within_0.1_eV_of_zero_in_one_or_more": 1, "their_mean_span": "0.09 eV, or 4% of the shifts' mean size"}, "clean_face's_top_atoms'_binding_energies_in_r²SCAN_eV": ["Cu bonded to 9 Cu, 0.0 Å deep: 932.48", "Cu bonded to 12 Cu, 2.0 Å deep: 932.77"], "structure": {"about": "In Å, with z along the outward normal. The atoms with lines are numbered, and the rest of the species and the slab's nearest atoms follow.", "cell_ang": [[10.07, 0.0, 0.0], [-5.035, 8.721, 0.0], [0.0, 0.0, 21.0]], "atoms": ["Zn1 0.00 0.00 0.00", "Cl2 -3.82 -2.16 -0.11", "Cl3 -0.08 -0.01 2.10", "Cu4 -0.01 -1.43 -1.98", "Cu5 -3.80 -3.65 -1.91", "Cu -5.10 -1.39 -1.92", "Cu -2.49 -1.39 -1.90", "Cu 1.24 0.76 -1.97", "Cu -1.27 0.78 -1.97", "Cu -0.01 -2.87 -4.00", "Cu -3.79 -5.04 -3.97", "Cu 2.47 -1.41 -1.95", "Cu -1.29 -0.71 -3.99", "Cu -5.06 -5.80 -1.96", "Cu -2.53 -5.79 -1.97", "Cu 1.25 -0.69 -4.03", "Cu 1.24 -3.60 -1.96", "Cu -5.04 -2.87 -3.98", "Cu -1.25 -3.62 -1.99", "Cu -2.54 -2.87 -3.98", "Cu -6.35 -3.62 -1.99", "Cu -3.80 0.80 -1.99", "Cu -7.57 -2.87 -3.99", "Cu -6.30 -5.06 -3.99", "Cu -0.01 1.48 -4.03", "Cu -1.27 -5.06 -4.00"]}, "run_times": ["the ground state of a slab in VASP, in PBEsol and then RPBE and then r²SCAN (67 atoms): 1,731 s on 16 vCPUs (AMD EPYC).", "a core hole of a slab in VASP, in PBEsol and then RPBE and then r²SCAN, 5 runs (67 atoms): 1,159 to 2,873 s each on 16 vCPUs (AMD EPYC)."]}